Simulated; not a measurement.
{"formula": "ScZr4P5", "space_group": "I4/mmm", "property": "electric field gradients and quadrupole couplings", "method": {"name": "r²SCAN", "program": "dft", "known_error": "In our tests on 74 crystals, 83 quadrupole couplings of various elements lay typically 10% from the measured ones, and within 25% four times in five, though small ones can be far off."}, "notes": ["The gradients are for atoms at rest. Vzz is the tensor's principal value of largest size. A coupling is the size of eQVzz/h, for the isotope's tabulated quadrupole moment Q (Stone, IAEA, INDC(NDS)-0833, 2021). A site's number counts its element's sites in the structure's order."], "values": {"sites": {"Sc": {"Vzz_1e21_V_per_m2": 0.58, "asymmetry": 0.0, "Vzz_axis": "along c (towards a neighbouring P)", "isotope": "45Sc", "quadrupole_coupling_size_MHz": 3.11, "highest_NQR_line_MHz": 0.666}, "Zr1": {"Vzz_1e21_V_per_m2": null}, "Zr2": {"Vzz_1e21_V_per_m2": -0.12, "asymmetry": 0.0, "isotope": "91Zr", "quadrupole_coupling_size_MHz": 0.524, "highest_NQR_line_MHz": 0.157}, "P1": {"Vzz_1e21_V_per_m2": 0.26, "asymmetry": 0.0}, "P2": {"Vzz_1e21_V_per_m2": 0.19, "asymmetry": 0.0}, "P3": {"Vzz_1e21_V_per_m2": null}}}, "structure": {"cell": {"a": 3.742, "c": 26.484}, "sites": [["Sc", "2a", 0, 0, 0], ["Zr", "4e", 0, 0, 0.2001], ["Zr", "4e", 0, 0, 0.4], ["P", "2b", 0, 0, 0.5], ["P", "4e", 0, 0, 0.0997], ["P", "4e", 0, 0, 0.3]], "relaxed_in": "r²SCAN", "starting_structure": "a calculated one from the Alexandria database"}, "ground_state": {"method": "r²SCAN", "program": "dft", "energy_above_hull_meV_per_atom": 29, "magnetic_order": "none"}, "notes_on_the_results": {"notes": ["In 10²¹ V/m², Vzz comes out as −0.31 (asymmetry 0.00) at Zr1 and −0.09 (asymmetry 0.00) at P3. That isn't given as a value, since it changes much with the k-points.", "At Zr2, P1 and P2, a coarser mesh of k-points may change the gradient by up to a quarter, or by 0.04 × 10²¹ V/m² where it is small."]}, "run_times": {"this_property": ["r²SCAN single point with electric field gradients, 2 runs (10 atoms): 8 s (1,152 k-points) and 11 s (2,304 k-points) on 16 vCPUs (AMD EPYC)."]}}